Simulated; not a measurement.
{"series": "Competing phases: rutile TiO₂ with n times 1 Be for Ti and 1 O vacancy, in the lowest arrangement found, stress-free", "what_changes": "the share", "about": "These values are gathered from the members' own records, and the series may have further members that aren't given here. A pair of members is compared in the methods that have both. The methods disagree on it if two put it in opposite orders, each by more than any stated margin, and it's otherwise too close to tell if one is within that margin. Signs are counted likewise. A percentage is null where the mean size is within the margin. Agreement between methods doesn't show that they're right.", "quantities": [{"quantity": "the anatase phase's energy over the rutile one's, in meV per formula unit", "methods_and_checks": [{"for": ["n = 0"], "about": "DFT in VASP at 0 K, in small ordered cells, from structures that the learned potential PET-MAD proposed. Each functional has its own relaxations, but for HSE06, which is on the r²SCAN+rVV10 structures. Of the checks against measurements that bear on such cells, r²SCAN+rVV10 passed none and missed 1, as the members' records say. Every method here puts undoped anatase, brookite and α-PbO₂-type TiO₂ below rutile, though all three are measured to lie above it."}, {"for": ["n = 1 in 16 formula units, Ti₁₅BeO₃₁", "n = 1 in 12 formula units, Ti₁₁BeO₂₃", "n = 1 in 8 formula units, Ti₇BeO₁₅"], "about": "DFT in VASP at 0 K, in small ordered cells, from structures that the learned potential PET-MAD proposed. Each functional has its own relaxations, but for HSE06, which is on the r²SCAN+rVV10 structures. Of the checks against measurements that bear on such cells, r²SCAN+rVV10 passed none and missed 1, as the members' records say. A doped cell is one arrangement in one shape of cell, either of which can decide the sign of a change. Every method here puts undoped anatase, brookite and α-PbO₂-type TiO₂ below rutile, though all three are measured to lie above it."}], "members": [{"member": "n = 0", "r²SCAN+rVV10": -4.3, "PBEsol": -62.8, "LDA": -34.6, "HSE06": -91.3}, {"member": "n = 1 in 16 formula units, Ti₁₅BeO₃₁", "note": "The rutile cell is partly rebuilt, since its framework has 1 bond that the ideal phase lacks. ", "r²SCAN+rVV10": 28.2, "PBEsol": -21.3, "LDA": 4.0, "HSE06": -51.9}, {"member": "n = 1 in 12 formula units, Ti₁₁BeO₂₃", "r²SCAN+rVV10": -10.3, "PBEsol": -61.2, "LDA": -35.1, "HSE06": -85.6}, {"member": "n = 1 in 8 formula units, Ti₇BeO₁₅", "note": "The anatase cell may be better seen as another phase, since in r²SCAN+rVV10 2 of its Ti's octahedra have twisted into trigonal prisms. The anatase cell is partly rebuilt, since its framework has 4 bonds that the ideal phase lacks. The anatase cell is at the edge of what counts as that phase, since in r²SCAN+rVV10, PBEsol and the LDA its bonds or its shape have changed by more than the search itself allowed. HSE06's energy for the anatase cell isn't for the form that r²SCAN+rVV10 kept, but for another of that functional's relaxed forms, which HSE06 puts 56 meV per formula unit lower.", "r²SCAN+rVV10": -30.9, "PBEsol": -37.9, "LDA": -66.8, "HSE06": -51.2}], "agreement": {"margin": 1.5, "all methods": {"on_each_member's_sign": {"agree": 3, "disagree": 1}, "on_each_pair's_order": {"agree": 2, "disagree": 3, "too_close_to_tell": 1}}, "PBEsol against r²SCAN+rVV10": {"on_each_member's_sign": {"agree": 3, "disagree": 1}, "on_each_pair's_order": {"agree": 3, "disagree": 3}, "mean_difference": -41.5, "mean_absolute_difference_as_percent_of_the_mean_size": 225.1, "mean_absolute_difference_in_changes_between_members_as_percent_of_their_mean_size": 85.1}, "LDA against r²SCAN+rVV10": {"on_each_member's_sign": {"agree": 4, "disagree": 0}, "on_each_pair's_order": {"agree": 5, "disagree": 0, "too_close_to_tell": 1}, "mean_difference": -28.8, "mean_absolute_difference_as_percent_of_the_mean_size": 156.3, "mean_absolute_difference_in_changes_between_members_as_percent_of_their_mean_size": 22.1}, "HSE06 against r²SCAN+rVV10": {"on_each_member's_sign": {"agree": 3, "disagree": 1}, "on_each_pair's_order": {"agree": 2, "disagree": 3, "too_close_to_tell": 1}, "mean_difference": -65.7, "mean_absolute_difference_as_percent_of_the_mean_size": 356.4, "mean_absolute_difference_in_changes_between_members_as_percent_of_their_mean_size": 111.8}}}, {"quantity": "the brookite phase's energy over the rutile one's, in meV per formula unit", "methods_and_checks": [{"for": ["n = 0"], "about": "DFT in VASP at 0 K, in small ordered cells, from structures that the learned potential PET-MAD proposed. Each functional has its own relaxations, but for HSE06, which is on the r²SCAN+rVV10 structures. Of the checks against measurements that bear on such cells, r²SCAN+rVV10 passed none and missed 1, as the members' records say. Every method here puts undoped anatase, brookite and α-PbO₂-type TiO₂ below rutile, though all three are measured to lie above it."}, {"for": ["n = 1 in 16 formula units, Ti₁₅BeO₃₁", "n = 1 in 8 formula units, Ti₇BeO₁₅"], "about": "DFT in VASP at 0 K, in small ordered cells, from structures that the learned potential PET-MAD proposed. Each functional has its own relaxations, but for HSE06, which is on the r²SCAN+rVV10 structures. Of the checks against measurements that bear on such cells, r²SCAN+rVV10 passed none and missed 1, as the members' records say. A doped cell is one arrangement in one shape of cell, either of which can decide the sign of a change. Every method here puts undoped anatase, brookite and α-PbO₂-type TiO₂ below rutile, though all three are measured to lie above it."}], "members": [{"member": "n = 0", "r²SCAN+rVV10": -15.7, "PBEsol": -41.3, "LDA": -31.4, "HSE06": -40.8}, {"member": "n = 1 in 16 formula units, Ti₁₅BeO₃₁", "note": "The rutile cell is partly rebuilt, since its framework has 1 bond that the ideal phase lacks. The brookite cell is partly rebuilt, since its framework has 1 bond that the ideal phase lacks.", "r²SCAN+rVV10": 2.9, "PBEsol": -18.3, "LDA": -12.1, "HSE06": -15.5}, {"member": "n = 1 in 8 formula units, Ti₇BeO₁₅", "note": "The brookite cell is partly rebuilt, since its framework has 1 bond that the ideal phase lacks.", "r²SCAN+rVV10": -14.2, "PBEsol": -35.0, "LDA": -33.3, "HSE06": -25.9}], "agreement": {"margin": 1.5, "all methods": {"on_each_member's_sign": {"agree": 2, "disagree": 1}, "on_each_pair's_order": {"agree": 2, "disagree": 1}}, "PBEsol against r²SCAN+rVV10": {"on_each_member's_sign": {"agree": 2, "disagree": 1}, "on_each_pair's_order": {"agree": 2, "disagree": 0, "too_close_to_tell": 1}, "mean_difference": -22.5, "mean_absolute_difference_as_percent_of_the_mean_size": 206.1, "mean_absolute_difference_in_changes_between_members_as_percent_of_their_mean_size": 25.8}, "LDA against r²SCAN+rVV10": {"on_each_member's_sign": {"agree": 2, "disagree": 1}, "on_each_pair's_order": {"agree": 2, "disagree": 0, "too_close_to_tell": 1}, "mean_difference": -16.6, "mean_absolute_difference_as_percent_of_the_mean_size": 151.8, "mean_absolute_difference_in_changes_between_members_as_percent_of_their_mean_size": 22.0}, "HSE06 against r²SCAN+rVV10": {"on_each_member's_sign": {"agree": 2, "disagree": 1}, "on_each_pair's_order": {"agree": 2, "disagree": 0, "too_close_to_tell": 1}, "mean_difference": -18.4, "mean_absolute_difference_as_percent_of_the_mean_size": 168.3, "mean_absolute_difference_in_changes_between_members_as_percent_of_their_mean_size": 72.0}}}, {"quantity": "the α-PbO₂-type phase's energy over the rutile one's, in meV per formula unit", "methods_and_checks": [{"for": ["n = 0"], "about": "DFT in VASP at 0 K, in small ordered cells, from structures that the learned potential PET-MAD proposed. Each functional has its own relaxations, but for HSE06, which is on the r²SCAN+rVV10 structures. Of the checks against measurements that bear on such cells, r²SCAN+rVV10 passed none and missed 1, as the members' records say. Every method here puts undoped anatase, brookite and α-PbO₂-type TiO₂ below rutile, though all three are measured to lie above it."}, {"for": ["n = 1 in 16 formula units, Ti₁₅BeO₃₁", "n = 1 in 12 formula units, Ti₁₁BeO₂₃", "n = 1 in 8 formula units, Ti₇BeO₁₅"], "about": "DFT in VASP at 0 K, in small ordered cells, from structures that the learned potential PET-MAD proposed. Each functional has its own relaxations, but for HSE06, which is on the r²SCAN+rVV10 structures. Of the checks against measurements that bear on such cells, r²SCAN+rVV10 passed none and missed 1, as the members' records say. A doped cell is one arrangement in one shape of cell, either of which can decide the sign of a change. Every method here puts undoped anatase, brookite and α-PbO₂-type TiO₂ below rutile, though all three are measured to lie above it."}], "members": [{"member": "n = 0", "r²SCAN+rVV10": -26.6, "PBEsol": -22.4, "LDA": -28.5, "HSE06": -6.2}, {"member": "n = 1 in 16 formula units, Ti₁₅BeO₃₁", "note": "The rutile cell is partly rebuilt, since its framework has 1 bond that the ideal phase lacks. The α-PbO₂-type cell is partly rebuilt, since its framework has 1 bond that the ideal phase lacks.", "r²SCAN+rVV10": 11.8, "PBEsol": 15.0, "LDA": 6.2, "HSE06": 31.7}, {"member": "n = 1 in 12 formula units, Ti₁₁BeO₂₃", "note": "The α-PbO₂-type cell ends in another form in r²SCAN+rVV10 than in the LDA, so their values are for different structures, in which some distances differ by about 0.5 Å or more, even at one volume.", "r²SCAN+rVV10": -10.7, "PBEsol": -3.5, "LDA": -14.6, "HSE06": 10.1}, {"member": "n = 1 in 8 formula units, Ti₇BeO₁₅", "note": "The α-PbO₂-type cell is partly rebuilt, since its framework has 1 bond that the ideal phase lacks.", "r²SCAN+rVV10": -13.0, "PBEsol": -18.2, "LDA": -21.6, "HSE06": -5.8}], "agreement": {"margin": 1.5, "all methods": {"on_each_member's_sign": {"agree": 3, "disagree": 1}, "on_each_pair's_order": {"agree": 5, "disagree": 0, "too_close_to_tell": 1}}, "PBEsol against r²SCAN+rVV10": {"on_each_member's_sign": {"agree": 4, "disagree": 0}, "on_each_pair's_order": {"agree": 6, "disagree": 0}, "mean_difference": 2.35, "mean_absolute_difference_as_percent_of_the_mean_size": 31.9, "mean_absolute_difference_in_changes_between_members_as_percent_of_their_mean_size": 32.5}, "LDA against r²SCAN+rVV10": {"on_each_member's_sign": {"agree": 4, "disagree": 0}, "on_each_pair's_order": {"agree": 6, "disagree": 0}, "mean_difference": -5.0, "mean_absolute_difference_as_percent_of_the_mean_size": 32.2, "mean_absolute_difference_in_changes_between_members_as_percent_of_their_mean_size": 18.6}, "HSE06 against r²SCAN+rVV10": {"on_each_member's_sign": {"agree": 3, "disagree": 1}, "on_each_pair's_order": {"agree": 5, "disagree": 0, "too_close_to_tell": 1}, "mean_difference": 17.1, "mean_absolute_difference_as_percent_of_the_mean_size": 110.0, "mean_absolute_difference_in_changes_between_members_as_percent_of_their_mean_size": 35.1}}}]}